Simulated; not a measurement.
{"formula": "La2CoPtN", "space_group": "P4/mmm", "property": "orbital make-up of the electronic states", "method": {"name": "r²SCAN, with Löwdin's projections of the states", "program": "our DFT code", "known_error": "In our tests on 61 crystals, our DFT code and VASP agreed within 0.05 eV on a centre and 1 point on a share nine times in ten, but another choice of orbitals often changes a share by 10 to 60% of itself, and typically moves a centre by 0.1 eV, or by 0.3 for an early metal's d and 0.7 for a metal's p."}, "notes": ["Our DFT code projects the states on free atoms' orbitals, made orthogonal by Löwdin's method, and our own script averages over energy, so counts and shares are approximate.", "A shell's centre is the mean energy of the middle 80% of its filled states, over all its element's atoms, and its marks are the means around their 10% and 90% points. Its count includes its share of the bonds, so a formally empty shell has one too.", "What a shell has below the lowest energy that is counted, as in the 2s bands of N, O and F, is left out, so its count can be short.", "Energies are from the Fermi level, and states are counted down to −12 eV. A shell may have gaps between its marks, so its centre is a mean and needn't be a level. Weight in a distant band can pull a mark far out, and the centre too.", "Densities of states are of both spins, and are converged to about 5%, except beside narrow peaks and in dips. Those at the Fermi level are averaged over about 0.1 eV, so beside a steep edge they take in its tail.", "The rest of the states lies in shells that aren't named, such as most elements' outer s, or in no orbital, as between the atoms. Most metals' empty p shells aren't projected on, so their neighbours' counts and shares take in part of that weight.", "The d shell of La is wide enough to take in part of the neighbours' states, so its weight in the filled states and at the Fermi level can be too high.", "The f shell of La is empty in the free atom, so its count is mixed in from other states, and its weight in the filled states and at the Fermi level depends much on the projection.", "These states are calculated without spin–orbit coupling, which would split Pt 5d.", "The remaining notes are on the crystal's structure and ground state.", "r²SCAN can give a metal moments that are too large, or that the real one lacks, and can choose the wrong order.", "r²SCAN puts the magnetic metals Cr, Fe and Co too low in energy beside many of their compounds, so this crystal's energy above the hull may be too high."], "structure": {"cell": {"a": 5.198, "c": 3.655}, "sites": [["La", "2e", 0, 0.5, 0.5], ["Co", "1a", 0, 0, 0], ["Pt", "1c", 0.5, 0.5, 0], ["N", "1b", 0, 0, 0.5]], "relaxed_in": "r²SCAN", "starting_structure": "a calculated one from the Alexandria database"}, "values": {"filled_shells": {"La 5d": {"electrons_per_atom": 2.0, "centre_eV": -2.71, "lower_mark_eV": -4.7, "upper_mark_eV": -0.5}, "La 4f": {"electrons_per_atom": 0.2, "centre_eV": -2.28, "lower_mark_eV": -4.2, "upper_mark_eV": -0.4}, "Co 3d": {"electrons_per_atom": 7.6, "centre_eV": -2.15, "lower_mark_eV": -4.5, "upper_mark_eV": -0.6}, "Pt 5d": {"electrons_per_atom": 9.0, "centre_eV": -3.18, "lower_mark_eV": -3.8, "upper_mark_eV": -2.2}, "N 2p": {"electrons_per_atom": 4.1, "centre_eV": -4.15, "lower_mark_eV": -6.1, "upper_mark_eV": -1.6}}, "states_at_the_fermi_level_per_eV_per_atom": 0.33, "mean_states_per_eV_per_atom_in_ranges_from_the_fermi_level": {"−1.5 to 0 eV": 0.7, "−0.3 to 0 eV": 0.37, "0 to 0.3 eV": 0.39, "0 to 1.5 eV": 0.74}, "shares_at_the_fermi_level_percent": {"La 5d": 38, "Co 3d": 27, "Pt 5d": 6, "La 4f": 6, "N 2p": 3, "the rest": 20}, "states_at_the_fermi_level_per_eV_per_atom_of_its_element": {"La 5d": 0.31, "La 4f": 0.047, "Co 3d": 0.45, "Pt 5d": 0.11, "N 2p": 0.043}}, "ground_state": {"method": "r²SCAN", "program": "our DFT code", "energy_above_hull_meV_per_atom": 135, "magnetic_order": "antiferromagnetic"}, "notes_on_the_results": {"notes": ["Within 1.5 eV of the Fermi level the density of states, per eV and atom and averaged over about 0.1 eV, is highest (1.22) at −0.65 eV. It stays above half of that from −0.88 to −0.43 eV. Within 1.5 eV of the Fermi level it is lowest (0.33) at the Fermi level."]}, "run_times": {"this_property": ["Our DFT code, r²SCAN single point with density of states (10 atoms, 280 k-points, 1,638-point k-mesh for the density of states, spin-polarised): 25 s on 16 vCPUs (AMD EPYC)."]}}